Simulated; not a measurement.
{"formula": "BaCa5Te6", "space_group": "C2/m", "property": "Bader charges", "method": {"name": "r²SCAN+rVV10, with Bader's analysis of the density", "program": "our DFT code", "known_error": "In our tests on over 100 crystals, our DFT code's and VASP's mean charges of an element differed by 0.01 e in the median, and by about 0.3 e at most, in perchlorates, where our DFT code's match a calculation with all the electrons."}, "notes": ["A Bader charge is not an oxidation state: in a salt it's usually smaller, and in an alloy it also counts how the atoms share the space.", "Our own script averages the atoms' charges, and gives any maximum of the density on a bond between two like atoms of a non-metal or metalloid to those atoms.", "The values leave out spin–orbit coupling.", "The remaining notes are on the crystal's structure and ground state.", "The gap in r²SCAN+rVV10 is typically 20 to 30% too narrow, by our tests.", "With spin–orbit coupling a gap in r²SCAN+rVV10 is usually too narrow, so it needn't be nearer the real one than the gap without."], "structure": {"cell": {"a": 7.926, "b": 13.724, "c": 7.918, "beta": 109.57}, "sites": [["Ba", "2a", 0, 0, 0], ["Ca", "2d", 0, 0.5, 0.5], ["Ca", "4g", 0, 0.3323, 0], ["Ca", "4h", 0, 0.1632, 0.5], ["Te", "4i", 0.2622, 0, 0.7416], ["Te", "8j", 0.2391, 0.3257, 0.7414]], "relaxed_in": "r²SCAN+rVV10", "starting_structure": "a calculated one from the Alexandria database"}, "values": {"mean_charges_e": {"Ba": 1.37, "Ca": 1.49, "Te": -1.47}, "mean_basin_volumes_Å3": {"Ba": 27.2, "Ca": 15.1, "Te": 50.5}}, "ground_state": {"method": "r²SCAN+rVV10", "program": "our DFT code", "energy_above_hull_meV_per_atom": 25, "magnetic_order": "none"}, "run_times": {"this_property": ["Our DFT code, r²SCAN+rVV10 single point with Bader charges (12 atoms, 96 k-points): 21 s on 16 vCPUs (AMD EPYC)."]}}